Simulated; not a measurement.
{"formula": "C15H12FN3O2", "space_group": "P-1", "property": "refractive index and optical absorption", "method": {"name": "r²SCAN+rVV10 by independent particles, moved to HSE06's gap, without excitons, local fields, phonons or spin–orbit coupling", "program": "dft", "known_error": "In our tests on three crystals of molecules or rare-gas atoms the refractive index was 6 to 9% too high, partly because their relaxed cells are denser than the measured ones."}, "notes": ["Local fields, which are strong in a molecule or a molecular ion, would lower the index most along its bonds, and can halve the birefringence, though they hardly changed a carbonate's.", "The onsets rest on HSE06's gap, which is too narrow in such crystals, and leave out excitons, which lower a real edge and so take back much of that error, or reverse it. In our two tests, that gap lay 0.3 and 0.4 eV above the measured edge of absorption.", "The remaining notes are on the crystal's structure and ground state.", "In a crystal of molecules, the gap in r²SCAN+rVV10 was typically 35 to 45% narrower than by G₀W₀ in our tests."], "values": {"refractive_index_at_long_wavelengths": 1.8, "electronic_permittivity": 3.24, "refractive_index_at_589_nm": 1.87, "refractive_index_at_589_nm_by_polarisation": {"at 52° from a": 1.58, "at 34° from c": 1.98, "at 37° from b": 2.01}, "birefringence_at_long_wavelengths": 0.368, "birefringence_at_589_nm": 0.433, "abbe_number": 15, "onset_of_direct_absorption_at_1_per_μm_eV": 3.68, "onset_above_band_gap_eV": 0.06, "onset_of_direct_absorption_at_10_per_μm_eV": 3.77, "direct_absorption_at_589_nm_per_μm": 0, "efficiency_of_an_ideal_solar_cell_0.5_μm_thick_by_direct_absorption_percent": 0.6}, "structure": {"cell": {"a": 6.167, "b": 7.413, "c": 14.251, "alpha": 79.94, "beta": 84.9, "gamma": 86.43}, "sites": [["C", "2i", 0.0161, 0.3028, 0.1059], ["C", "2i", 0.0376, 0.6991, 0.7977], ["C", "2i", 0.1174, 0.2331, 0.2661], ["C", "2i", 0.1211, 0.332, 0.6442], ["C", "2i", 0.2199, 0.2456, 0.0699], ["C", "2i", 0.2446, 0.1523, 0.6442], ["C", "2i", 0.2727, 0.7096, 0.1377], ["C", "2i", 0.2977, 0.9006, 0.5667], ["C", "2i", 0.3221, 0.1667, 0.2332], ["C", "2i", 0.3722, 0.1772, 0.1347], ["C", "2i", 0.4052, 0.0851, 0.7076], ["C", "2i", 0.4387, 0.3464, 0.3876], ["C", "2i", 0.453, 0.194, 0.7805], ["C", "2i", 0.4666, 0.8258, 0.6264], ["C", "2i", 0.4819, 0.0827, 0.301], ["H", "2i", 0.1079, 0.3996, 0.5704], ["H", "2i", -0.0444, 0.3088, 0.6766], ["H", "2i", 0.0772, 0.2277, 0.3421], ["H", "2i", 0.0936, 0.8647, 0.4682], ["H", "2i", 0.0958, 0.7097, 0.1454], ["H", "2i", 0.1978, 0.6478, 0.7745], ["H", "2i", 0.196, 0.4211, 0.6834], ["H", "2i", 0.2568, 0.2561, -0.0067], ["H", "2i", 0.3051, 0.6961, 0.484], ["H", "2i", 0.3288, 0.7923, 0.0699], ["H", "2i", 0.3448, 0.5707, 0.1418], ["H", "2i", 0.5334, 0.1317, 0.1084], ["O", "2i", 0.3148, 0.2636, 0.8312], ["O", "2i", 0.3334, 0.7918, 0.2153], ["N", "2i", 0.1933, 0.0612, 0.5772], ["N", "2i", 0.2324, 0.8145, 0.5002], ["N", "2i", 0.375, 0.4874, 0.4063], ["F", "2i", 0.1372, 0.6357, 0.9552]], "relaxed_in": "r²SCAN+rVV10", "starting_structure": "a measured one from the Crystallography Open Database"}, "ground_state": {"method": "r²SCAN+rVV10", "program": "dft", "energy_above_hull_meV_per_atom": 256, "magnetic_order": "none"}, "notes_on_the_results": {"notes": ["Every transition is moved up by 0.74 eV, which makes the least direct gap 3.66 eV, as in HSE06. The band gap in HSE06 is 3.63 eV, and without phonons nothing is absorbed between the two.", "The transition across r²SCAN+rVV10's least direct gap, at Γ, is forbidden or nearly so: its Kane energy 2|p|²/m is under 0.01 eV. The first transition at that point whose mean Kane energy is 1 eV or more lies 0.77 eV higher.", "Some polarisation reaches 1 per μm at 3.66 eV, and at 4.69 eV all of them do, a spread of 1.03 eV. The first polarisation lies at 39° from b and the last at 32° from a, 49° apart.", "Up to 11 eV, the mean ε₂, smoothed by 0.1 eV, has 6 peaks, of which the lowest in energy and the most prominent are 2.5 at 3.9 eV, 3.7 at 4.5 eV, 3.6 at 5.6 eV and 3.5 at 6.2 eV.", "The remaining notes are on the crystal's structure and ground state.", "Its volume ends 8% smaller than in the measured structure from which it began. The calculation leaves out thermal and zero-point expansion."]}, "run_times": {"this_property": ["HSE06 single point with band energies (66 atoms, 18 k-points, bands at 7 k-points): 76 s on 32 vCPUs (Intel Xeon).", "r²SCAN+rVV10 single point with independent-particle optics (66 atoms, 32 k-points, 16-point k-mesh for the optics, 263 bands, k·p interpolation between the k-points): 37 s on 16 vCPUs (AMD EPYC).", "r²SCAN+rVV10 single point with independent-particle optics (66 atoms, 32 k-points, 1 k-point for the optics, 92 empty bands): 27 s on 16 vCPUs (AMD EPYC).", "Together these used 58 vCPU-minutes."]}}